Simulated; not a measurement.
{"property": "binding energies and charge levels of a defect pair", "host": "bulk 2H-WS₂", "formula": "WS2", "space_group": "P6_3/mmc", "defect": "C on a site of S next to a vacancy of S", "symbol": "C_S–v_S", "method": "The defects' values and the gaps are calculated by DFT, and not measured. The main ones are the hybrid HSE06's, with r²SCAN's beside them where those were obtained. The program is the DFT code, a plane-wave PAW code, at 420 eV, with one mean-value k-point in each supercell. In every functional the cell is held at the measured lattice, and the host's sites and the distances between them are r²SCAN's. At each charge r²SCAN relaxed many starts in the small cell (sites, bonds made or broken, spins and random moves), and the best of those in the main cell. HSE06 then relaxed the best few at the charges that might be stable, with further starts where a carrier might settle on one atom. Charged cells have Kumagai and Oba's correction (Phys. Rev. B 89, 195205), by our own code, with the static permittivity. Band edges are the perfect crystal's in the same functional, a hybrid's from a coarse mesh plus r²SCAN's change to a fine one, and they aren't shifted to the measured gap. A hybrid's band edges have the atoms where its own relaxed perfect supercell has them. As a check of the size, r²SCAN's lowest structures were relaxed again in the large cell. There is no spin–orbit coupling, dispersion term or vibrational energy. Each run's spin is collinear and fixed. Open shells with no net spin were tried only on dangling bonds in a covalent crystal, or where some moments had turned over by themselves. Holes on separate anions were mostly tried only with parallel spins, so their net spin is undecided.", "known_error": "Against 60 measured levels of pairs, most of them in Si and none a deep one in an oxide, this method's HSE06 missed by 0.09 eV on average and by at most 0.42, so close levels or spins may be in the wrong order, and 14 of the 60 came out metastable or at or beyond a band's edge. Against 18 measured binding energies HSE06 missed by 0.21 eV on average and by at most 0.74, nearly always binding too strongly. Other functionals' values weren't checked against measurements. Levels in wide-gap oxides and nitrides are probably less sure, since they move with the share of exact exchange. The large cell moved about 95% of r²SCAN's levels and bindings by 0.09 eV or less, though it tends to move a layered host's further. Searching 61 defects again, with three times the random moves, found a lower state in HSE06 for 5 of them, by 0.2 to 0.5 eV, and at 7 of 183 stable charges.", "definitions": "The two parts are nearest neighbours of their kinds of site, and an interstitial lies beside its partner or on an atom beside it. A binding energy is the separate parts' energy less the pair's, so it's positive where they attract. At a fixed charge the parts share it in the cheapest way that their counted states allow, which may leave a hole (h⁺) or an electron (e⁻) to the crystal. At a given Fermi level each has its own stable charge, and electrons come and go at that level. A neutral defect is the lowest of its neutral state and its charged ones with their carriers given to the crystal, at the band's edge or self-trapped. Each charge has the lowest sites, shape and spin that were found for it, so a level may join states on unlike sites. Levels are thermodynamic. Stable charges, structures and unlabelled values are HSE06's. A level at or just beyond an edge is of a localised state, and may lie inside the real gap, above all where HSE06's is too narrow. Another functional's values are for the same charges, from its own valence band, and may lie outside its own gap. They're left out where no such state was obtained in it, or its lowest isn't counted. A state isn't counted if a carrier has over 30% of its weight spread on the far half of the atoms, so shallow, hydrogen-like levels are missing, and such a donor or acceptor shows as charged across the gap. Nor is one in which the host breaks down at an extreme charge, by joining its anions with more holes than the parts bring or by further atoms leaving their sites, though most that have a milder charge's shape do count, as do most pairs with v_O at +2. Such states weren't searched in full. A state's energy is its cell's less the perfect cell's, with its electrons exchanged at the valence band's top and no reservoir for its atoms. Its nearest atoms are in Å from its middle. An atom's moment is the spin in its share of the cell, which can be a neighbour's dangling bond's. A small v is a vacancy.", "notes_with_values_in_HSE06_unless_they_name_another_method": [], "band_gap_eV": {"HSE06": 1.52, "r2SCAN": 1.09}, "binding_energies": {"at_fixed_charge": [{"reaction": "C_S(0) + v_S(0) → C_S–v_S(0)", "binding_eV": {"HSE06": 1.24, "r2SCAN": 1.12, "r2SCAN_in_the_large_cell": 1.12}}, {"reaction": "C_S(-1) + v_S(0) → C_S–v_S(-1)", "binding_eV": {"HSE06": 0.72, "r2SCAN": 0.63, "r2SCAN_in_the_large_cell": 0.64}}], "by_fermi_level_in_HSE06": [{"fermi_level": "the valence band's top", "reaction": "C_S(0) + v_S(0) → C_S–v_S(0)", "binding_eV": {"HSE06": 1.24}}, {"fermi_level": "mid-gap", "reaction": "C_S(-1) + v_S(0) → C_S–v_S(0) + e⁻", "binding_eV": {"HSE06": 0.98}}, {"fermi_level": "the conduction band's bottom", "reaction": "C_S(-2) + v_S(-1) → C_S–v_S(-1) + 2 e⁻", "binding_eV": {"HSE06": 0.15}}], "between_neutral_defects_in_HSE06": {"binding_eV": {"HSE06": 1.24}, "with_their_carriers_in_the_crystal": []}}, "stable_charges_in_HSE06": [0, -1], "charge_transition_levels": [{"transition": "(0/-1)", "above_valence_band_eV": {"HSE06": 1.02, "r2SCAN": 0.83, "r2SCAN_in_the_large_cell": 0.81}, "below_conduction_band_in_HSE06_eV": 0.5}], "parts_alone": {"C_S": {"stable_charges_in_HSE06": [0, -1, -2], "charge_transition_levels": [{"transition": "(0/-1)", "above_valence_band_eV": {"HSE06": 0.5, "r2SCAN": 0.34, "r2SCAN_in_the_large_cell": 0.33}, "below_conduction_band_in_HSE06_eV": 1.02}, {"transition": "(-1/-2)", "above_valence_band_eV": {"HSE06": 1.4, "r2SCAN": 1.13, "r2SCAN_in_the_large_cell": 1.1}, "below_conduction_band_in_HSE06_eV": 0.12}]}, "v_S": {"stable_charges_in_HSE06": [0, -1], "charge_transition_levels": [{"transition": "(0/-1)", "above_valence_band_eV": {"HSE06": 1.06, "r2SCAN": 0.89, "r2SCAN_in_the_large_cell": 0.86}, "below_conduction_band_in_HSE06_eV": 0.45}]}}, "states": [{"method": "HSE06", "charge": 0, "stable_for_fermi_levels_eV": [0.0, 1.02], "net_spin_μB": 0, "structure": "One C lies 0.83 Å from a 3-fold site of S, with 3 W at 1.96 Å. A 3-fold site of S is empty, 2.30 Å from the C.", "energy_eV": {"HSE06": 1559.732}, "of_which_Kumagai_Oba_correction_eV": 0, "nearest_atoms": ["C 0.01 0.00 1.15", "W 1.58 -0.91 0.42", "W -1.58 -0.91 0.42", "W 0.00 1.82 0.42", "S -3.12 0.00 -1.14", "S -1.56 2.70 -1.14", "S -1.56 -2.71 -1.14", "S 1.57 2.70 -1.14", "S 1.56 -2.71 -1.14", "S 3.13 0.00 -1.14", "S 1.55 2.71 1.98", "S 3.13 -0.02 1.98", "S -3.12 -0.02 1.98", "S -1.58 -2.69 1.98", "S -1.54 2.72 1.98", "S 1.59 -2.70 1.98"]}, {"method": "HSE06", "charge": -1, "stable_for_fermi_levels_eV": [1.02, 1.52], "net_spin_μB": 1, "structure": "One C lies 0.83 Å from a 3-fold site of S, with 3 W at 1.96 to 1.97 Å. A 3-fold site of S is empty, 2.30 Å from the C. Its largest moments, in μB, are 0.48 on W and 0.40 on W.", "energy_eV": {"HSE06": 1560.748}, "of_which_Kumagai_Oba_correction_eV": 0.309, "nearest_atoms": ["C 0.02 0.01 1.15", "W -1.56 -0.89 0.40", "W -0.06 1.84 0.45", "W 1.58 -0.97 0.46", "S 1.52 2.69 -1.14", "S -1.56 -2.70 -1.15", "S -3.13 0.01 -1.15", "S 3.09 -0.02 -1.13", "S -1.60 2.71 -1.15", "S 1.55 -2.73 -1.14", "S 1.55 2.71 1.98", "S 3.13 0.00 1.99", "S -1.59 -2.68 1.96", "S -3.12 -0.03 1.97", "S 1.57 -2.74 2.00", "S -1.58 2.73 2.00"], "next_state_found": {"method": "HSE06", "higher_by_eV": {"HSE06": 0.68}, "net_spin_μB": 1, "structure": "One C lies 0.58 Å from a 3-fold site of S, with 3 W at 2.02 to 2.06 Å. A 3-fold site of S is empty, 3.15 Å from the C. Its largest moments, in μB, are 0.46 on C and 0.17 on W."}}, {"method": "HSE06", "charge": -2, "stable_for_fermi_levels_eV": null, "net_spin_μB": 0, "structure": "One C lies 0.55 Å from a 3-fold site of S, with 3 W at 1.97 to 2.07 Å. A 3-fold site of S is empty, 3.13 Å from the C.", "energy_eV": {"HSE06": 1562.528}, "of_which_Kumagai_Oba_correction_eV": 0.925}, {"method": "HSE06", "charge": -3, "stable_for_fermi_levels_eV": null, "net_spin_μB": 1, "structure": "One C lies 0.50 Å from a 3-fold site of S, with 3 W at 2.02 to 2.03 Å. A 3-fold site of S is empty, 3.98 Å from the C. Its largest moments, in μB, are 0.49 on W and 0.39 on W.", "energy_eV": {"HSE06": 1564.026}, "of_which_Kumagai_Oba_correction_eV": 1.516}, {"method": "HSE06", "charge": -4, "stable_for_fermi_levels_eV": null, "net_spin_μB": 2, "structure": "One C lies 0.50 Å from a 3-fold site of S, with 3 W at 2.02 to 2.03 Å. A 3-fold site of S is empty, 3.98 Å from the C. Its largest moments, in μB, are 0.58 on W, 0.57 on W and 0.57 on W.", "energy_eV": {"HSE06": 1565.928}, "of_which_Kumagai_Oba_correction_eV": 2.473}], "search": {"charges_tried": [-4, -3, -2, -1, 0, 1, 2], "r2SCAN_relaxations_in_the_small_cell": 403, "r2SCAN_relaxations_in_the_main_cell": 17, "HSE06_relaxations": 12}, "host_crystal": {"lattice": "measured (Schutte et al., Journal of Solid State Chemistry, 1987, doi:10.1016/0022-4596(87)90057-0), with the atoms relaxed in r²SCAN", "primitive_cell_Å": ["3.1530 0.0000 0.0000", "-1.5765 2.7306 0.0000", "0.0000 0.0000 12.3230"], "atoms_Å": ["W 0.0000 1.8204 3.0808", "W 1.5765 0.9102 9.2423", "S 0.0000 1.8204 7.6779", "S 1.5765 0.9102 4.6451", "S 1.5765 0.9102 1.5164", "S 0.0000 1.8204 10.8066"], "static_permittivity_in_r2SCAN_xx_yy_zz": [13.4, 13.4, 5.8], "supercells": {"small": {"atoms": 72, "nearest_image_Å": 10.9}, "main": {"atoms": 120, "nearest_image_Å": 12.6, "matrix": [[0, -4, 0], [1, 0, 1], [-5, -3, 0]], "k_point": [0.23, 0.27, 0.25]}, "large": {"atoms": 240, "nearest_image_Å": 17.6}}}, "run_times": ["search of many r²SCAN relaxations, four at a time, in the small cell, 12 runs (71 to 72 atoms): 1,093 to 2,447 s each on 16 vCPUs (AMD EPYC).", "r²SCAN relaxation, in the main cell, 24 runs: 48 to 260 s each on 8 vCPUs (AMD EPYC).", "HSE06 band edges, in the primitive cell (6 atoms): 13 s on 32 vCPUs (AMD EPYC).", "r²SCAN band edges, in the primitive cell, 2 runs (6 atoms): 6 to 11 s each on 32 vCPUs (AMD EPYC).", "HSE06 relaxation, in the main cell, 13 runs: 6 to 24 s each on one H100.", "r²SCAN relaxation, in the large cell, 5 runs: 4 to 18 s each on one H100.", "HSE06 band edges, in the primitive cell (6 atoms): 84 s on 16 vCPUs (Intel Xeon)."]}